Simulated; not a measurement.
{"formula": "La2CoPt", "space_group": "Amm2", "property": "relaxed structure and formation energy", "method": {"name": "r²SCAN", "program": "our DFT code", "known_error": "On magnetic metals in our tests, it missed measured formation enthalpies by 0.08 eV per atom and volumes by 2% on average. Its competing phases and elements may have used any of our builds. Put on one zero, their energies agreed within 0.13 meV per atom in nine of ten, but about one magnetic run in fifty ended in another state."}, "notes": ["A learned potential took the relaxation's first steps, and DFT finished it. No distortion of lower symmetry was looked for, except any that an order of spins or orbitals brings, so the crystal may be unstable against one.", "The values with spin–orbit coupling rest on a further run, with no atom moved and the spins started along c. All the others leave it out. In our tests on six compounds, our DFT code and VASP differed by 0.01 eV per atom on average in the coupling's effect on the formation energy.", "The hull is built from a list of measured and predicted phases of these elements, in the same method. Most of those were relaxed by a learned potential and then loosely by DFT, which in a few left the potential's cell as it was.", "In our tests the cohesive energies of 22 transition metals missed by 0.4 eV per atom on average, and a compound carries its elements' errors in proportion.", "The states at the Fermi level are averaged over about 0.1 eV.", "A label such as La1 counts that element's sites, in the structure's order.", "The formation energy is relative to double hcp La, ferromagnetic fcc Co (lower in r²SCAN than its usual form) and fcc Pt.", "Our list of phases has no other structure of this formula, so none was compared.", "r²SCAN puts the magnetic metals Cr, Fe and Co too low in energy beside many of their compounds, so one that has been made can seem unstable, most of all where that element is among its competing phases. In our tests, the formation energies of CoSb, Co₂P, Zr₂Co, HfCo₂, FeGe, FeSi and Cr₃Si lay about 0.1 to 0.2 eV per atom above measured ones, but those of Pt's alloys with Cr or Fe (CrPt₃, FePt, FePt₃ and Fe₃Pt) lay about as far below.", "r²SCAN can give a metal moments that are too large, or that the real one lacks, and can choose the wrong order."], "values": {"formation_energy_eV_per_atom": -0.555, "energy_above_hull_meV_per_atom": 132, "cohesive_energy_eV_per_atom": 5.12, "band_gap_eV": 0.0, "states_at_fermi_level_per_eV_per_atom": 0.58, "unenhanced_sommerfeld_coefficient_mJ_per_K2_per_mol_of_atoms": 1.37, "density_g_per_cm3": 9.13, "volume_Å3_per_atom": 24.19, "magnetic_order": "antiferromagnetic", "kind_of_order_is_decided_in_this_method": true, "net_moment_μB_per_formula_unit": 0.0, "formation_energy_with_spin_orbit_eV_per_atom": -0.54, "band_gap_with_spin_orbit_eV": 0.0, "states_at_fermi_level_with_spin_orbit_per_eV_per_atom": 0.59, "dimensions_of_bonding": 3, "is_polar": true, "nearest_neighbours_Å": {"Co–Pt": 2.84, "La–Co": 2.97}, "neighbours": {"La1": "3 Co (1 at 2.97 and 2 at 3.16 Å), 4 Pt at 3.08 Å and 8 La (2 at 3.79, 4 at 3.83 and 2 at 3.96 Å)", "La2": "4 Co at 3.05 Å, 3 Pt (2 at 3.06 and 1 at 3.11 Å) and 8 La (2 at 3.79, 4 at 3.83 and 2 at 3.96 Å)", "Co": "2 Pt at 2.84 Å and 7 La (1 at 2.97, 4 at 3.05 and 2 at 3.16 Å)", "Pt": "2 Co at 2.84 Å and 7 La (2 at 3.06, 4 at 3.08 and 1 at 3.11 Å)"}, "shortest_distances_of_other_pairs_Å": {"Co–Co": 3.96, "Pt–Pt": 3.96}, "lowest_mixture_of_other_formulas": [{"formula": "La7Pt3", "space_group": "P6_3mc", "share_of_atoms": 0.556, "formation_energy_eV_per_atom": -0.844, "structure_is_from": "the Materials Project"}, {"formula": "Co", "share_of_atoms": 0.25}, {"formula": "La4Pt3", "space_group": "R-3c", "share_of_atoms": 0.194, "formation_energy_eV_per_atom": -1.126, "structure_is_from": "Alexandria"}], "energy_above_that_mixture_meV_per_atom": 132}, "structure": {"cell": {"a": 4.495, "b": 3.959, "c": 10.876}, "sites": [["La", "2a", 0, 0, 0], ["La", "2b", 0.5, 0, 0.2802], ["Co", "2a", 0, 0, 0.7265], ["Pt", "2b", 0.5, 0, 0.5662]], "relaxed_in": "r²SCAN", "before_relaxation": {"source": "a calculated one from the Open Quantum Materials Database", "space_group": "Amm2", "cell": {"a": 4.269, "b": 3.99, "c": 11.093}, "sites": [["La", "2a", 0, 0, 0], ["La", "2b", 0.5, 0, 0.2807], ["Co", "2a", 0, 0, 0.7309], ["Pt", "2b", 0.5, 0, 0.566]]}}, "run_times": {"relaxation_and_ground_state": ["The learned potential PET-OMat, first guess at the structure, which DFT may not use (4 atoms): 10 s on 4 vCPUs (AMD EPYC).", "Our DFT code, r²SCAN single point, 9 runs: from 6 s (4 atoms, 120 k-points, spin-polarised) to 57 s (8 atoms, 320 k-points, spin-polarised, light settings) on 4 vCPUs (AMD EPYC), summing to 4.5 min.", "Our DFT code, r²SCAN single point, 3 runs (8 atoms, spin-polarised): from 22 s (240 k-points, light settings) to 34 s (432 k-points) on 16 vCPUs, summing to 86 s.", "Our DFT code, r²SCAN relaxation, 4 runs (spin-polarised): from 14 s (4 atoms, 420 k-points, 4 steps) to 68 s (4 atoms, 2,352 k-points, 5 steps) on 16 vCPUs (AMD EPYC), summing to 2.5 min.", "Our DFT code, r²SCAN single point with band energies (8 atoms, 432 k-points, bands at 193 k-points, spin-polarised): 58 s on 16 vCPUs (AMD EPYC).", "Our DFT code, r²SCAN single point with density of states (8 atoms, 135 k-points, 1,080-point k-mesh for the density of states, spin-polarised): 33 s on 16 vCPUs (AMD EPYC).", "Our DFT code, r²SCAN+SOC single point with density of states (8 atoms, 135 k-points, 1,080-point k-mesh for the density of states): 62 s on 16 vCPUs (AMD EPYC).", "Together these used 2.1 vCPU-hours."]}}